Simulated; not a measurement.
{"what": "the Sn 3d and O 1s XPS lines at a defect", "defect": "Sn in place of Zn", "passivant": "H", "place": "2.3 Å into the amorphous InGaZn₄O₇ from interface 1, amorphous InGaZn₄O₇ under amorphous Al₂O₃", "stack": "amorphous Al₂O₃ on amorphous InGaZn₄O₇", "series": ["XPS lines: H beside an impurity on one Zn site of amorphous InGaZn₄O₇ (at Zn45) in a stack of amorphous Al₂O₃ on amorphous InGaZn₄O₇, by the impurity", "XPS lines: H beside Sn on the Zn site of amorphous InGaZn₄O₇ in a stack of amorphous Al₂O₃ on amorphous InGaZn₄O₇, by its depth at interface 1, amorphous InGaZn₄O₇ under amorphous Al₂O₃"], "model": "The clean cell has 273 atoms and is 11.0 × 11.0 Å in the plane. It repeats 14 Å of amorphous InGaZn₄O₇ and 11 Å of amorphous Al₂O₃, with no vacuum. The periodic stack has 14 Å of amorphous InGaZn₄O₇ and 11 Å of amorphous Al₂O₃, with two abrupt interfaces and no hydrogen. Both glasses were melted and quenched together, with walls to keep their cations from mixing, on the learned potential NEP89, and then annealed on the learned potential PET-MAD, while a restraint kept the layers from polarising along the normal. This one was chosen from 10 that r²SCAN relaxed, by their energies, gaps, built-in fields and odd coordinations. r²SCAN aged it by keeping whichever of 490 local disturbances lowered it, and relaxed its atoms and its period at a fixed area. The disorder of so small a cell leaves a built-in field of about 0.6 V/nm in the amorphous Al₂O₃, in r²SCAN. It is one model of many possible local structures.", "method": "XPS binding energies by ΔSCF in VASP 6.6.1, with plane waves to 420 eV and PAW potentials, in the screened hybrid HSE06, the meta-GGA r²SCAN and the GGA PBEsol, each self-consistent. A binding energy is the total energy with one core electron taken from one atom, less the ground state's, with the atoms held. The valence electrons relax about the hole. The hole is spherical and has no spin, and the other core electrons are frozen, so there are no multiplets, spin–orbit splittings, satellites or widths. The structures were relaxed beforehand in our DFT code's HSE06. The runs have the one k-point (¼, ¼, ¼). The electron leaves the cell, and the hole's periodic images are removed by this study's own solution of Komsa and Pasquarello's model, with the layers' calculated optical permittivities. That leaves a lone hole at its nearest interface, with the thick layer on each side going on for ever, and with any layer of under 8.5 Å between them as it is. No layer has free carriers. The defect has the lowest form that a search found near its site, from starts that were built by rule or proposed by learned potentials. It's named as it was built, and its bonds show what it became. Only a few of the added and near atoms have a hole. Most near ones were picked for a bond to an added atom or for the largest change of their potential in our DFT code, so they aren't typical. Each charge has the spin that a search for lower electronic states found in our DFT code, and keeps it with the hole. Of the charges that stayed at the defect, those given are up to three that HSE06 has lowest as the Fermi level crosses the upper half of the gap of amorphous InGaZn₄O₇, with the one at its top, and the neutral one of a bare O vacancy. None under −4 was tried, and those over +4 only for some impurities and added protons. The defect's own images are removed by that model too, with static permittivities, and its cell is lined up with the clean stack at the far atoms. The PAW files are Al_GW, Ga_d, H, In_d, O, Sn_d and Zn. VASP's warning from BRMIX comes once, as a charged cell's run starts from neutral atoms' densities, and is harmless there. Where mixing didn't settle, a run went on by direct minimisation, and any error from FEXCP is that first try's.", "known_errors": "Against measurements, this study's HSE06 values (r²SCAN's at metals) were off on average by 0.32 eV (28.4%) in 55 shifts of atoms at interfaces or defects (with the right sign in 50 of the 51 of 0.3 eV or more), 0.33 eV (12.1%) in 16 shifts between layers (with the right sign in 16 of the 16 of 0.3 eV or more) and 0.42 eV (42% of a typical shift of 1 eV) in 38 lines counted from another element's or from a metal's Fermi level. Our marks are 25% with nine right signs in ten for each of the first two groups, and 0.5 eV for the third. By those, the first misses. Without GeO₂'s values, whose miss led us to change Ge's PAW file, the first group was 0.29 eV (26.6%) off, and the first misses. 49 more measured values have no calculated one. A measured peak's assignment to a bonding is itself often inferred, and some were measured on another shell, as Ga's and Ge's 3d. Of the shifts in the first two groups, O's 12 were 0.50 eV (32.1%) off. As a test of the frozen core, HSE06's shifts between gas molecules were set against all-electron ΔSCF in PySCF: Sn 3d was, in one shift, 0.13 eV (4%) too large; O 1s was, on average over 15 shifts, 0.02 eV (1%) off. In r²SCAN, a cell of twice the area moved six shifts in three clean stacks by up to 0.04 eV (4% of a shift of 1 eV), and a 4 × 4 mesh of k-points by up to 0.01. A shift between two layers includes this model's interface dipole. Its error can only be judged from the band offsets, which have the functional's own error too. Over this study's defects the size checks average 0.02, 0.03 and 0.07 eV at charges 0, ±1 and ±2 (about 9, 3 and 6% of the initial-state changes), though far-reaching forms have none. At ±3 and ±4, where few have one, the correction for the defect's images averages 0.4 eV (25%). No higher charge has one, so those are the least sure. ", "notes": ["No value is given where the far atoms' levels don't move as a lone hole would move them, so that its images can't be removed. That is so in PBEsol for Sn274 in charge +3."], "conventions": "A shift is positive where the binding energy is higher, and counts from a layer's mean line in the clean stack: O 1s from that of the amorphous InGaZn₄O₇ and O 1s from that of the amorphous Al₂O₃. A mean line is that of the layer's regular inner atoms, with their mean initial state and the mean screening of up to three of them. A shift's initial-state part is that of the core's Kohn–Sham level in the ground state, and its final-state part is the rest, which comes from how the hole is screened. Where both layers have an element, each atom's shift counts from the layer in which it lies. No shift between the two layers is given, since this model's interface dipole is probably far from a real stack's. Each binding energy is calculated as a difference from the same line in a gas, and put on an absolute scale by the measured Sn 3d₅/₂ at 492.74 eV in SnH₄ (as given in Avanzino and Jolly, Lawrence Berkeley Laboratory report LBL-3932, 1975, on an old scale that is probably about 0.2 eV low) and O 1s at 539.9 eV in H₂O (as given in Huang, J. Chem. Theory Comput., 20, 7990, 2024). A shift uses no measured value. The valence edge of amorphous InGaZn₄O₇ is its bulk's, at the layer's middle in the clean stack, in each functional's own bands, and a crystal's includes spin–orbit coupling. Its distance from this cell's last filled level is our DFT code's, with r²SCAN's for PBEsol. A measurement from the Fermi level is higher by that level's height over the edge. An IAO charge is an atom's charge in our DFT code's intrinsic atomic orbitals, in HSE06, without the hole. Atoms keep their numbers in the clean stack. A depth counts from the plane that divides two layers, which an interface's own atoms can lie on either side of. Interface 1 is amorphous InGaZn₄O₇ under amorphous Al₂O₃. Interface 2 is amorphous InGaZn₄O₇ over amorphous Al₂O₃. Added atoms follow the last. A change is an atom's binding energy with the defect, less its own in the clean stack. Places in Å count from the defect's centre, with z across the layers. In the model of the images the defect is three Gaussian charges of either sign, at that centre and 4 Å above and below it, which add up to its own and are fitted to the far atoms' levels.", "mean_lines_of_the_clean_stack": [{"line": "O 1s", "layer": "amorphous InGaZn₄O₇", "inner_atoms": 42, "of_which_a_hole_counts_in_the_mean": 3, "shift_eV": "the zero", "O 1s binding energy from the valence edge of amorphous InGaZn₄O₇, eV": {"HSE06": 527.95, "r²SCAN": 528.76, "PBEsol": 529.07}, "standard_deviation_of_their_initial_state_shifts_in_PBEsol_eV": 0.35, "slope_of_the_layer's_initial_state_shifts_along_z_in_PBEsol_eV_per_nm": -0.35, "part of the line that is screening by the other layers, in the continuum model, eV": 0.03}, {"line": "O 1s", "layer": "amorphous Al₂O₃", "inner_atoms": 34, "of_which_a_hole_counts_in_the_mean": 3, "shift_eV": "the zero", "standard_deviation_of_their_initial_state_shifts_in_PBEsol_eV": 0.35, "slope_of_the_layer's_initial_state_shifts_along_z_in_PBEsol_eV_per_nm": 0.39, "part of the line that is screening by the other layers, in the continuum model, eV": -0.05}], "the_same_atoms_in_the_clean_stack": [{"atom": "O112", "place": "5.9 Å into the amorphous InGaZn₄O₇ from interface 1", "bonds_angstrom": {"Zn51": 1.915, "Zn46": 1.931, "Zn64": 2.011, "In13": 2.179}, "iao_charge": -1.27, "O 1s shift, eV": {"HSE06": -0.58, "r²SCAN": -0.53, "PBEsol": -0.46}, "parts_of_PBEsol's_shift_eV": {"initial_state": -0.59, "final_state": 0.13}}, {"atom": "O219", "place": "3.7 Å into the amorphous InGaZn₄O₇ from interface 1", "bonds_angstrom": {"Zn45": 1.96, "Zn28": 2.018, "In14": 2.066, "Zn64": 2.166}, "iao_charge": -1.23, "O 1s shift, eV": {"HSE06": -0.2, "r²SCAN": -0.17, "PBEsol": -0.14}, "parts_of_PBEsol's_shift_eV": {"initial_state": -0.16, "final_state": 0.02}}], "with_the_defect": [{"charge": "+3", "net_spin_moment_mu_B": 0, "Fermi levels at which our DFT code's HSE06 has it lowest of the charges that stayed at the defect, in eV over the valence edge of amorphous InGaZn₄O₇ where that layer comes nearest, in a gap of 2.47 eV": [0.0, 2.47], "place": "3.3 Å into the amorphous InGaZn₄O₇ from interface 1", "new_bonds_angstrom": {"O102–Sn274": 2.05, "O112–H275": 0.98, "O118–Sn274": 2.12, "O142–Sn274": 1.97, "O219–Sn274": 1.97, "O249–Sn274": 2.04}, "broken_bonds_angstrom": {"In13–O112": 3.03}, "atoms_with_a_hole": [{"atom": "Sn274", "which": "added", "place": "2.3 Å into the amorphous InGaZn₄O₇ from interface 1", "bonds_angstrom": {"O142": 1.967, "O219": 1.968, "O249": 2.038, "O102": 2.054, "O118": 2.116}, "iao_charge": 1.66, "Sn 3d₅/₂ binding energy from the valence edge of amorphous InGaZn₄O₇, eV": {"HSE06": 485.77, "r²SCAN": 486.26}}, {"atom": "O112", "which": "bonded to the added H", "place": "5.3 Å into the amorphous InGaZn₄O₇ from interface 1", "bonds_angstrom": {"H275": 0.982, "Zn51": 1.995, "Zn46": 2.029, "Zn64": 2.093}, "iao_charge": -1.12, "O 1s shift, eV": {"HSE06": 1.97, "r²SCAN": 1.94, "PBEsol": 1.76}, "parts_of_PBEsol's_shift_eV": {"initial_state": 0.99, "final_state": 0.77}, "change_eV": {"HSE06": 2.55, "r²SCAN": 2.47, "PBEsol": 2.22}, "parts_of_PBEsol's_change_eV": {"initial_state": 1.58, "final_state": 0.64}}, {"atom": "O219", "which": "bonded to the added Sn", "place": "3.6 Å into the amorphous InGaZn₄O₇ from interface 1", "bonds_angstrom": {"Sn274": 1.968, "In14": 2.152, "Zn28": 2.155, "Zn64": 2.249}, "iao_charge": -1.03, "O 1s shift, eV": {"HSE06": 1.49, "r²SCAN": 1.41, "PBEsol": 1.29}, "parts_of_PBEsol's_shift_eV": {"initial_state": 1.26, "final_state": 0.03}, "change_eV": {"HSE06": 1.68, "r²SCAN": 1.58, "PBEsol": 1.43}, "parts_of_PBEsol's_change_eV": {"initial_state": 1.42, "final_state": 0.01}}], "near_atoms_angstrom": {"O219": [0.09, 1.72, -0.34], "Zn64": [-0.14, 0.2, -1.98], "O259": [-0.97, -1.66, 0.59], "O88": [1.26, -0.97, -1.34], "Ga3": [0.85, -1.9, 0.34], "H275": [-1.48, -1.41, -1.02], "Sn274": [1.48, 1.41, 1.02], "O102": [2.02, -0.57, 1.15], "O112": [-1.42, -1.45, -2.0], "O118": [0.48, 0.77, 2.77], "O103": [-1.83, 1.26, -2.25], "O249": [2.98, 1.53, -0.35], "Zn38": [2.09, -0.33, 3.2], "Ga5": [-2.15, -3.15, 0.64], "Zn46": [-0.57, -3.29, -2.12], "Zn51": [-2.83, -0.33, -2.85], "O142": [1.84, 3.13, 1.92], "O143": [-3.81, -2.34, 0.68], "O74": [-1.84, -4.14, -0.86]}, "PBEsol's initial-state changes of the near atoms' lines, with no hole, eV": {"O219 1s": 1.42, "Zn64 2p": 1.09, "O259 1s": 0.96, "O88 1s": 0.88, "Ga3 2p": 1.0, "O102 1s": 1.43, "O112 1s": 1.58, "O118 1s": 1.63, "O103 1s": 0.96, "O249 1s": 1.38, "Zn38 2p": 1.17, "Ga5 2p": 0.68, "Zn46 2p": 0.78, "Zn51 2p": 0.86, "O142 1s": 1.35, "O143 1s": 0.57, "O74 1s": 0.57}}], "agreement_of_the_functionals_on_the_changes": {"margin": 0.1, "all methods": {"on_each_atom's_sign": {"agree": 2, "disagree": 0}, "on_each_pair's_order": {"agree": 1, "disagree": 0}}, "r²SCAN against HSE06": {"on_each_atom's_sign": {"agree": 2, "disagree": 0}, "on_each_pair's_order": {"agree": 1, "disagree": 0}, "mean_difference": -0.09, "mean_absolute_difference_as_percent_of_the_mean_size": 4.3, "mean_absolute_difference_in_changes_between_atoms_as_percent_of_their_mean_size": 2.3}, "PBEsol against HSE06": {"on_each_atom's_sign": {"agree": 2, "disagree": 0}, "on_each_pair's_order": {"agree": 1, "disagree": 0}, "mean_difference": -0.29, "mean_absolute_difference_as_percent_of_the_mean_size": 13.7, "mean_absolute_difference_in_changes_between_atoms_as_percent_of_their_mean_size": 9.2}}, "median minutes for one hole on 32 CPUs, with each functional starting from the last one's orbitals": {"PBEsol": 7.3, "r²SCAN": 5.9, "HSE06": 54.1}, "run_times": ["single points of the ground state in VASP, in PBEsol, then r²SCAN, then HSE06, 2 runs (273 to 274 atoms): 5,150 to 10,406 s each on 32 vCPUs (AMD EPYC, Intel Xeon).", "single points with a core hole in VASP, in PBEsol, then r²SCAN, then HSE06, 11 runs (273 to 274 atoms): 2,789 to 10,407 s each on 32 vCPUs (AMD EPYC, Intel Xeon)."]}